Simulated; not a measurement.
{"series": "Reduction of W(VI) with 2 × chloride, at a net charge of q, to W(V), with no proton", "what_changes": "the net charge q, by protons", "about": "These values are gathered from the members' own records, and the series may have further members that aren't given here. A pair of members is compared in the methods that have both. The methods disagree on it if two put it in opposite orders, each by more than any stated margin, and it's otherwise too close to tell if one is within that margin. Signs are counted likewise. A percentage is null where the mean size is within the margin. Agreement between methods doesn't show that they're right.", "quantities": [{"quantity": "standard potential against the hydrogen electrode, in V, with 12 outer waters", "methods_and_checks": ["Single points in def2-TZVPD and SMD water, with any CCSD(T) in a local approximation (DLPNO) and near its basis limit, on B3LYP-D4's structures and vibrations of the lowest forms that a learned potential proposed, at 25 °C. Any CCSD(T) has ωB97M-V's outer waters. All methods share their arrangements, which scatter by about 6 kJ/mol a solute, so small differences between members may be chance. Against 76 potentials that were measured, or follow from measured constants, ωB97M-V's values with 12 outer waters were 0.20 V off on average (34% of their mean size), with a mean error of +0.12. The other methods' average misses were: PBE0-D3(BJ) 0.19, r²SCAN-D4 0.31, CCSD(T) 0.08 (on 12). Between like-charged cases that differ only in the ion or the ligand, the 104 changes were off by 35% of their measured mean size, and 96% of the 83 of 0.2 V or more had the right sign. Within one oxidation state, the 46 changes were off by 14% of their measured mean size, and 100% of the 35 of 0.2 V or more had the right sign. The check of ωB97M-V, whose marks were 0.3 V, 50% and 85%, was passed."], "members": [{"member": "q = 0", "note": "[WO₂Cl₂(H₂O)₂] + e⁻ ⇌ [WOCl₂(OH)₂(H₂O)]⁻.", "ωB97M-V": 0.01, "PBE0-D3(BJ)": -0.05, "r²SCAN-D4": -0.24}, {"member": "q = −1", "note": "[WO₂Cl₂(OH)(H₂O)]⁻ + e⁻ ⇌ [WOCl₂(OH)₃]²⁻.", "ωB97M-V": -0.5, "PBE0-D3(BJ)": -0.54, "r²SCAN-D4": -0.73}, {"member": "q = −2", "note": "[WO₂Cl₂(OH)₂]²⁻ + e⁻ ⇌ [WO₃Cl₂]³⁻ + H₂O. Its record lists a doubt.", "ωB97M-V": -1.68, "PBE0-D3(BJ)": -1.57, "r²SCAN-D4": -1.84}], "agreement": {"margin": 0.05, "all methods": {"on_each_member's_sign": {"agree": 2, "disagree": 0, "too_close_to_tell": 1}, "on_each_pair's_order": {"agree": 3, "disagree": 0}}, "PBE0-D3(BJ) against ωB97M-V": {"on_each_member's_sign": {"agree": 2, "disagree": 0, "too_close_to_tell": 1}, "on_each_pair's_order": {"agree": 3, "disagree": 0}, "mean_difference": 0.00333, "mean_absolute_difference_as_percent_of_the_mean_size": 9.6, "mean_absolute_difference_in_changes_between_members_as_percent_of_their_mean_size": 10.1}, "r²SCAN-D4 against ωB97M-V": {"on_each_member's_sign": {"agree": 2, "disagree": 0, "too_close_to_tell": 1}, "on_each_pair's_order": {"agree": 3, "disagree": 0}, "mean_difference": -0.213, "mean_absolute_difference_as_percent_of_the_mean_size": 29.2, "mean_absolute_difference_in_changes_between_members_as_percent_of_their_mean_size": 5.3}}}, {"quantity": "standard potential against the hydrogen electrode, in V, with no outer waters", "methods_and_checks": ["Single points in def2-TZVPD and SMD water, with any CCSD(T) in a local approximation (DLPNO) and near its basis limit, on B3LYP-D4's structures and vibrations of the lowest forms that a learned potential proposed, at 25 °C. Each species' form was chosen by ωB97M-V, allowing for outer waters, and so needn't be its lowest without them, or in another method. Against 76 potentials that were measured, or follow from measured constants, ωB97M-V's values with no outer waters were 0.47 V off on average (83% of their mean size), with a mean error of +0.43. The other methods' average misses were: PBE0-D3(BJ) 0.36, r²SCAN-D4 0.27, LC-ωPBE-D3(BJ) 0.44, CCSD(T) 0.29 (on 12). Between like-charged cases that differ only in the ion or the ligand, the 104 changes were off by 29% of their measured mean size, and 99% of the 83 of 0.2 V or more had the right sign. Within one oxidation state, the 46 changes were off by 18% of their measured mean size, and 100% of the 35 of 0.2 V or more had the right sign. The check of ωB97M-V, whose marks were 0.3 V, 50% and 85%, was missed."], "members": [{"member": "q = 0", "note": "[WO₂Cl₂(H₂O)₂] + e⁻ ⇌ [WOCl₂(OH)₂(H₂O)]⁻.", "ωB97M-V": 0.17, "PBE0-D3(BJ)": -0.08, "r²SCAN-D4": -0.27, "LC-ωPBE-D3(BJ)": 0.09}, {"member": "q = −1", "note": "[WO₂Cl₂(OH)(H₂O)]⁻ + e⁻ ⇌ [WOCl₂(OH)₃]²⁻.", "ωB97M-V": -0.63, "PBE0-D3(BJ)": -0.91, "r²SCAN-D4": -1.09, "LC-ωPBE-D3(BJ)": -0.72}, {"member": "q = −2", "note": "[WO₂Cl₂(OH)₂]²⁻ + e⁻ ⇌ [WO₃Cl₂]³⁻ + H₂O. Its record lists a doubt.", "ωB97M-V": -2.25, "PBE0-D3(BJ)": -2.46, "r²SCAN-D4": -2.69, "LC-ωPBE-D3(BJ)": -2.39}], "agreement": {"margin": 0.05, "all methods": {"on_each_member's_sign": {"agree": 2, "disagree": 1}, "on_each_pair's_order": {"agree": 3, "disagree": 0}}, "PBE0-D3(BJ) against ωB97M-V": {"on_each_member's_sign": {"agree": 2, "disagree": 1}, "on_each_pair's_order": {"agree": 3, "disagree": 0}, "mean_difference": -0.247, "mean_absolute_difference_as_percent_of_the_mean_size": 24.3, "mean_absolute_difference_in_changes_between_members_as_percent_of_their_mean_size": 2.9}, "r²SCAN-D4 against ωB97M-V": {"on_each_member's_sign": {"agree": 2, "disagree": 1}, "on_each_pair's_order": {"agree": 3, "disagree": 0}, "mean_difference": -0.447, "mean_absolute_difference_as_percent_of_the_mean_size": 43.9, "mean_absolute_difference_in_changes_between_members_as_percent_of_their_mean_size": 0.8}, "LC-ωPBE-D3(BJ) against ωB97M-V": {"on_each_member's_sign": {"agree": 3, "disagree": 0}, "on_each_pair's_order": {"agree": 3, "disagree": 0}, "mean_difference": -0.103, "mean_absolute_difference_as_percent_of_the_mean_size": 10.2, "mean_absolute_difference_in_changes_between_members_as_percent_of_their_mean_size": 2.5}}}]}